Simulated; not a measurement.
{"formula": "Zr4Ga3Ge", "space_group": "Pmm2", "property": "plasma frequency and Fermi velocity", "method": {"name": "r²SCAN", "program": "The DFT code and BoltzTraP2 26.3.1", "known_error": "In our tests on 28 metals, its plasma frequencies missed the measured ones by 13% in the median and were mostly too high, most of all in the magnets Fe and FeSn, at 1.7 and 2.6 times the measured."}, "notes": ["BoltzTraP2 interpolated the bands from 245 irreducible k-points. The sums over the Fermi surface are at 300 K, without spin–orbit coupling. The plasma frequency is Drude's, unscreened. All electrons are taken to have one mean free path λ, which isn't calculated. Correlations that make electrons heavier are left out."], "values": {"plasma_frequency_eV": 3.91, "rms_fermi_velocity_1e5_m_per_s": 4.84, "resistivity_times_mean_free_path_1e-16_ohm_m2": 16.0, "lowest_plasma_frequency_eV": 2.84, "highest_plasma_frequency_eV": 5.2, "resistivity_times_mean_free_path_along_best_axis_1e-16_ohm_m2": 8.8, "resistivity_times_mean_free_path_along_worst_axis_1e-16_ohm_m2": 31.4}, "structure": {"cell": {"a": 3.838, "b": 3.901, "c": 10.196}, "sites": [["Zr", "1a", 0, 0, 0], ["Zr", "1b", 0, 0.5, 0.5007], ["Zr", "1c", 0.5, 0, 0.2853], ["Zr", "1d", 0.5, 0.5, 0.7875], ["Ga", "1a", 0, 0, 0.7247], ["Ga", "1b", 0, 0.5, 0.2292], ["Ga", "1c", 0.5, 0, 0.5626], ["Ge", "1d", 0.5, 0.5, 0.0608]], "relaxed_in": "r²SCAN", "starting_structure": "a calculated one, made by putting other elements into a structure from the Materials Project or the Crystallography Open Database and relaxing it with the learned potential PET-OMat"}, "ground_state": {"method": "r²SCAN", "program": "dft", "energy_above_hull_meV_per_atom": 0, "magnetic_order": "none"}, "notes_on_the_results": {"notes": ["The plasma frequency is 5.20 eV along a, 3.27 along c and 2.84 along b, with a root mean square of 3.91. On their own k-mesh, these sums have 0.48 states per eV and atom at the Fermi level.", "The resistivity times λ is 8.80 × 10⁻¹⁶ Ω m² along a, 23.7 along c and 31.4 along b, with a harmonic mean of 16.0."]}, "run_times": {"this_property": ["r²SCAN single point with band energies (8 atoms, 288 k-points, bands at 100 k-points): 31 s on 4 vCPUs (AMD EPYC).", "r²SCAN single point with band energies, 2 runs (8 atoms, 288 k-points): 13 s (bands at 245 k-points) and 20 s (bands at 320 k-points) on 16 vCPUs (AMD EPYC).", "BoltzTraP2, band interpolation and Boltzmann transport, 2 runs (8 atoms, 5 bands): 3 s (100 irreducible k-points) and 3 s (245 irreducible k-points) on 4 vCPUs (AMD EPYC).", "Together these used 11 vCPU-minutes."]}}